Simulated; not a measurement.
{"film": "amorphous In₂O₃", "defect": "two H in an oxygen vacancy", "method": "Plane-wave PAW DFT in VASP 6.6.1, with the potentials In_d, Ga_d_GW, Zn, O and H, at 450 eV, in a periodic amorphous cell of about 72 metal atoms, made self-consistent at the one k-point (¼, ¼, ¼). Each run begins with a rough one in PBEsol, which in a charged cell gives a BRMIX warning, as it starts from neutral atoms. Every run is a single point at a structure that r²SCAN relaxed in our DFT code, in a cell that a learned potential had quenched. A defect's structure is a minimum from a search about one site. It needn't be the lowest there, nor its charge the stable one. The cell has one defect for about 100 O, and a uniform background cancels any charge. Its O are matched to the perfect film's by the least movement, which also names any vacant site, and a distance from the defect is from the nearest of that site and its H. r²SCAN and LAK are meta-GGAs, and HSE06 is a screened hybrid. A shift is a core electron's binding energy, as XPS sees it, less its element's mean in the perfect cell. An initial-state shift has no hole, and is that of the depth of r²SCAN's 1s level, for the metals too. A shift with the hole comes from the cost in total energy of taking an electron from one atom's O 1s, In 3d, Ga 2p or Zn 2p shell and out of the cell, while the valence electrons relax, without spin, and the atoms and the other core electrons are held. That cost less the 1s level's depth is set against its mean over eight O, or two atoms of that metal, drawn at random from the perfect cell, and the difference is added to the initial-state shift. A defect's cell is aligned with the perfect one on the levels of the half of the atoms that lie furthest from the defect. The atoms described are any hydroxyl's O, the nearest metal to any H on metal and, where electrons are trapped, the nearby metal or pair of metals whose spheres gain most s electrons in r²SCAN. Beside an H, those must also match the metals that hold the electrons in our DFT code. If that leaves no O or no metal, the most changed one is added, which is that within 4 Å whose 1s level the defect moves most, up or down. In, Ga and Zn count as bonded to O within 2.65, 2.35 and 2.5 Å, and to H within 2.45, 2.2 and 2.25, and H to O within 1.3.", "film's_making": "The film is modelled by 7 cubic, periodic and stoichiometric cells of 180 atoms, with no surface and no hydrogen of their own. A learned potential cooled each from a melt, at 30 K/ps from 1,900 to 700 K, at no pressure. Most compositions were cooled more slowly, but those like this one then tend to crystallise. 5 more of this film's cells were dropped for beginning to crystallise. r²SCAN relaxed the cells to zero pressure, though a cube keeps a shear stress of about 1 GPa, and aged them: it put a vacancy (neutral, and +2) or a proton at each O, or a hydride beside each metal atom, relaxed, undid that and relaxed again, and kept any form that was over 0.04 eV lower with no O–O or metal–metal bond. A wider search can still find lower ones. A sputtered or ALD film isn't made so, and its structure may differ.", "known_errors": "An initial-state shift can have the wrong sign beside a defect: in our first 450 or so defects, r²SCAN's hole added 0.4 to 1.0 eV at a hydroxyl, and took 0.3 to 1.0 eV from a metal with trapped electrons, 0.2 ± 0.1 from a hydride's metal and 0.1 ± 0.2 from an O beside a vacancy. Beside a charged defect that was alone, with no free carriers, the shifts would be roughly 0.2 eV higher for each positive charge and lower for each negative one, which can be 100% of them, and that isn't added. The few drawn atoms leave the zero of the shifts with a hole unsure by about 0.04 eV, or 8% of a shift of 0.5 eV. In five defects' cells, a cutoff of 600 eV or four k-points moved r²SCAN's shifts by at most 0.01 eV, or 2% of their mean size. Between gases, such shifts were within about 5% of those of PySCF with all electrons, though each metal had only two or three gases. No larger cell was tried, and no second code has repeated a film.", "lab_check": "Against hydroxyls' measured O 1s shifts in eight crystalline hydroxides and oxyhydroxides, r²SCAN's were 14% (0.16 eV) off on average, mostly too small, which passes our bar of 25%. LAK's and HSE06's were 12% off. In amorphous InGaZnO₄, ZnGa₂O₄ and ZnAl₂O₄, seven separations of O 1s from a metal's line, less the same in that metal's own oxide, were 92% (0.23 eV) off in r²SCAN, which misses that bar, though the sources themselves scatter by 0.1 to 0.3 eV. The shifts of metal–metal bonds in GaSe and InSe had the right sign and were 33% too small, but are too few for a test. No shift at a vacancy or a hydride was checked.", "series": "XPS shifts: pairs of H in oxygen vacancies in amorphous In₂O₃", "cell": {"name": "cell 4, site 148", "atoms_with_no_defect": "In72 O108", "side_Å": 13.44, "film's_density_g/cm³": 6.77}, "charge": "+2", "hydrogen_is": "one H on metal and a hydroxyl", "metals_about_the_vacant_site_in_the_perfect_film": "In4", "atoms_within_4_Å_of_the_defect_or_described_below,_by_their_numbers_in_this_cell,_xyz_in_Å": "the vacant site: -0.27 -0.08 -0.23; H 179: 0.00 0.00 0.00; H 180: 0.06 -1.26 2.51; O 150: -0.38 -0.51 2.92; In 36: 1.08 -1.25 -1.00; In 23: -0.69 1.11 1.52; O 72: 1.14 -2.93 3.63; In 5: 0.05 1.80 -1.60; In 50: -2.29 -0.99 -1.44; O 155: 2.48 -0.77 1.88; In 9: -1.88 -1.44 4.22; O 164: -1.90 0.89 -2.09; O 146: 0.69 0.09 -2.71; O 175: 0.90 -2.80 0.41; In 38: 2.25 -2.83 1.94; In 65: 1.98 0.50 3.42; O 108: -0.84 2.65 0.07; O 86: -2.68 0.65 1.02; O 79: -0.69 -2.46 -1.70; O 142: -2.50 -2.17 0.27; O 113: 1.13 2.01 2.12; O 96: 1.94 2.34 -0.95; O 87: 3.11 -0.55 -0.82; O 149: -0.64 -1.06 5.86; In 13: -0.95 -3.76 0.19; O 128: -1.62 -3.49 4.82; O 137: 2.44 -0.63 5.25; In 12: 0.14 -4.73 3.78; In 16: -3.43 1.86 -0.72; O 90: -3.61 -1.88 3.12; In 56: 2.26 -2.71 5.45; O 134: -0.81 -5.09 1.85", "atoms": [{"line": "O 1s of atom 150", "is": "a hydroxyl's O", "neighbours_(and_how_many_O_each_metal_has)": "In at 2.17 Å (5 O), In at 2.19 Å (5 O), In at 2.61 Å (6 O); H at 0.971 Å", "from_the_defect_Å": 0.97, "in_the_perfect_film": "In at 2.06 Å (6 O), In at 2.07 Å (5 O), In at 2.23 Å (6 O)", "moved_from_there_Å": 0.26, "initial-state_shift_in_r²SCAN_eV": 1.59, "of_which_the_change_from_the_perfect_film_eV": 1.85, "shift_with_the_hole_eV": {"r²SCAN": 2.33, "LAK": 2.52, "HSE06": 2.36}}, {"line": "In 3d of atom 36", "is": "the nearest metal to an H on metal", "neighbours": "O at 2.11, 2.15, 2.17, 2.21 and 2.25 Å; H at 1.93 Å; nearest metal In at 3.23 Å", "from_the_defect_Å": 1.93, "in_the_perfect_film": "O at 2.05, 2.13, 2.13, 2.16, 2.29 and 2.31 Å; nearest metal In at 3.17 Å", "moved_from_there_Å": 0.1, "initial-state_shift_in_r²SCAN_eV": 0.2, "of_which_the_change_from_the_perfect_film_eV": 0.4, "shift_with_the_hole_eV": {"r²SCAN": 0.06, "LAK": 0.05, "HSE06": 0.06}}], "other_atoms_within_4_Å": {"columns": "the atom (and its neighbours), its distance from the defect in Å, its initial-state shift in r²SCAN, and the change in that from the perfect film, in eV", "rows": ["In 23 (5 O and 1 H, was 6 O) 2.00 0.39 0.75", "O 72 (In3) 2.28 0.15 0.12", "In 5 (5 O and 1 H, was 6 O) 2.34 0.20 0.46", "In 50 (5 O, was 6 O) 2.52 0.46 0.19", "O 155 (In3) 2.55 -0.11 0.18", "In 9 (5 O) 2.59 0.46 0.22", "O 164 (In4) 2.66 0.69 0.39", "O 146 (In4) 2.67 0.13 0.30", "O 175 (In3) 2.73 0.12 0.13", "In 38 (4 O) 2.75 -0.05 0.20", "In 65 (6 O) 2.76 0.04 0.32", "O 108 (In3, was In4) 2.78 0.08 0.30", "O 86 (In4) 2.81 0.39 0.17", "O 79 (In4) 2.83 0.14 0.20", "O 142 (In4) 3.10 0.30 0.10", "O 113 (In4) 3.13 0.34 0.31", "O 96 (In3) 3.18 -0.03 0.15", "O 87 (In4) 3.26 0.11 0.01", "O 149 (In3) 3.43 -0.01 0.08", "In 13 (6 O) 3.56 0.02 0.03", "O 128 (In4) 3.62 -0.18 0.06", "O 137 (In4) 3.69 0.41 0.06", "In 12 (6 O, was 5 O) 3.70 -0.35 0.06", "In 16 (6 O) 3.74 0.34 0.06", "O 90 (In4) 3.77 0.20 0.05", "In 56 (5 O) 3.95 0.08 0.06", "O 134 (In4) 3.98 -0.07 0.01"]}, "initial-state_shifts_in_r²SCAN_of_the_cell's_106_O_other_than_a_hydroxyl's": {"mean_change_from_the_perfect_film_of_the_17_within_4_Å_eV": 0.16, "greatest_eV": {"here": 0.85, "at_the_same_sites_in_the_perfect_film": 0.6}, "number_over_+0.8_eV": {"here": 1, "at_the_same_sites_in_the_perfect_film": 0}}, "rough_addition_to_the_shifts_beside_the_defect_if_it_were_alone,_with_no_background_or_free_carriers,_as_a_point_charge_in_the_film's_calculated_static_permittivity_eV": 0.32, "mean_seconds_for_one_hole_on_16_vCPUs,_with_the_last_two_starting_from_r²SCAN's_orbitals": {"the start in PBEsol": 194, "r²SCAN": 294, "LAK": 450, "HSE06": 1982}, "run_times": ["r²SCAN ground state, with core levels and field gradients, in VASP, 2 runs (180 to 181 atoms): 625 to 721 s each on 16 vCPUs (AMD EPYC, Intel Xeon).", "single points with a core hole in r²SCAN, then LAK, then HSE06, in VASP, 2 runs (181 atoms): 2,327 to 3,518 s each on 16 vCPUs (AMD EPYC).", "LAK ground state, with core levels and field gradients, in VASP (181 atoms): 949 s on 16 vCPUs (AMD EPYC).", "HSE06 ground state, with core levels and field gradients, in VASP (181 atoms): 2,389 s on 16 vCPUs (Intel Xeon)."]}